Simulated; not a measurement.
{"formula": "Ba2GeO4", "space_group": "Pnma", "property": "phonon spectrum", "method": {"name": "harmonic phonons by finite displacements in r²SCAN", "program": "The DFT code for the forces and phonopy 4.13 for the interpolation, with our own scripts for the force constants and sums", "known_error": "In our tests of r²SCAN on insulators without moments, the highest optical frequency at Γ, without any longitudinal shift, was typically 1.3% from the measured one (91 crystals) and the entropy at 298 K 1.2% (62), with nine in ten within about 6 and 4%, but one soft polar mode was 30% too low."}, "notes": ["The force constants are from frozen waves at 8 distinct wavevectors, on a superlattice that is at least 11 Å across.", "The LO–TO splitting is from Born charges and ε∞ found by perturbation theory with r²SCAN.", "The optical frequencies at Γ are without the shift of the longitudinal modes.", "The sums over the modes are given whether or not the crystal survives to each temperature, and leave out anharmonicity and thermal expansion.", "An instability between the calculated wavevectors could be missed, as could a weak one to a uniform strain.", "The Debye temperature is that of a Debye spectrum with the same mean frequency, and can lie far from the usual one, which rests on the sound waves.", "The dispersion's lines are in the reciprocal axes of the conventional cell, and run from Γ up to the wave that doubles the primitive cell. A point with * is interpolated, which is least sure for the lowest branches, and can make a real mode imaginary. At ζ = 0 the longitudinal modes have their shift for that direction.", "Wavevectors q are in the reciprocal axes of the conventional cell.", "The remaining notes are on the crystal's structure and ground state.", "The gap in r²SCAN is typically 20 to 30% too narrow, by our tests."], "caution": "The crystal's structure or ground state is in some doubt; see the notes after the results.", "structure": {"cell": {"a": 12.64, "b": 7.823, "c": 5.587}, "sites": [["Ba", "4a", 0, 0, 0], ["Ba", "4c", 0.2154, 0.25, 0.4849], ["Ge", "4c", 0.3997, 0.25, 0.9343], ["O", "4c", 0.0299, 0.25, 0.6899], ["O", "4c", 0.4065, 0.25, 0.2483], ["O", "8d", 0.1647, 0.5687, 0.311]], "relaxed_in": "r²SCAN", "starting_structure": "a calculated one from the Materials Project"}, "values": {"has_imaginary_modes": false, "highest_frequency_cm-1": 757, "optical_frequencies_at_gamma_cm-1": [15, 53, 57, 58, 60, 67, 71, 75, 77, 80, 82, 86, 88, 89, 91, 92, 94, 98, 113, 131, 134, 142, 144, 145, 146, 152, 155, 159, 159, 160, 175, 180, 180, 181, 187, 190, 192, 192, 196, 199, 218, 219, 221, 224, 225, 304, 304, 308, 308, 311, 318, 320, 337, 338, 340, 357, 362, 370, 375, 385, 395, 403, 420, 423, 425, 642, 646, 648, 657, 661, 666, 672, 685, 695, 703, 706, 711, 716, 717, 720, 722], "highest_longitudinal_frequency_at_gamma_cm-1": 757, "frequencies_at_zone_boundary_cm-1": {"q = (1/2, 0, 1/2)": [23, 23, 26, 26, 40, 40, 64, 64, 70, 70, 74, 74, 74, 74, 94, 94, 97, 97, 102, 102, 109, 109, 120, 120, 134, 134, 138, 138, 145, 145, 146, 146, 172, 172, 176, 176, 182, 182, 187, 187, 198, 198, 206, 206, 209, 209, 223, 223, 295, 295, 319, 319, 342, 342, 347, 347, 359, 359, 365, 365, 373, 373, 379, 379, 405, 405, 419, 419, 641, 641, 662, 662, 662, 662, 664, 664, 702, 702, 712, 712, 725, 725, 749, 749], "q = (0, 0, 1/2)": [26, 26, 40, 40, 40, 40, 51, 51, 70, 70, 73, 73, 81, 81, 85, 85, 97, 97, 108, 108, 110, 110, 119, 119, 134, 134, 137, 137, 145, 145, 146, 146, 172, 172, 173, 173, 187, 187, 189, 189, 199, 199, 202, 202, 209, 209, 225, 225, 295, 295, 315, 315, 342, 342, 351, 351, 358, 358, 366, 366, 373, 373, 379, 379, 400, 400, 422, 422, 640, 640, 662, 662, 663, 663, 664, 664, 703, 703, 712, 712, 725, 725, 748, 748], "q = (1/2, 0, 0)": [28, 28, 33, 33, 44, 44, 48, 48, 71, 71, 79, 79, 82, 82, 87, 87, 92, 92, 96, 96, 102, 102, 140, 140, 142, 142, 148, 148, 149, 149, 157, 157, 178, 178, 183, 183, 184, 184, 196, 196, 202, 202, 209, 209, 222, 222, 222, 222, 304, 304, 308, 308, 313, 313, 331, 331, 339, 339, 363, 363, 382, 382, 399, 399, 418, 418, 424, 424, 645, 645, 659, 659, 669, 669, 684, 684, 704, 704, 714, 714, 716, 716, 721, 721], "q = (0, 1/2, 1/2)": [30, 30, 42, 42, 63, 63, 65, 65, 65, 65, 76, 76, 86, 86, 98, 98, 103, 103, 104, 104, 112, 112, 116, 116, 129, 129, 131, 131, 145, 145, 146, 146, 170, 170, 176, 176, 188, 188, 195, 195, 198, 198, 202, 202, 206, 206, 219, 219, 312, 312, 330, 330, 338, 338, 345, 345, 352, 352, 355, 355, 366, 366, 371, 371, 409, 409, 422, 422, 644, 644, 652, 652, 674, 674, 674, 674, 708, 708, 709, 709, 731, 731, 734, 734], "q = (1/2, 1/2, 1/2)": [34, 34, 34, 34, 62, 62, 62, 62, 71, 71, 71, 71, 97, 97, 97, 97, 104, 104, 104, 104, 111, 111, 111, 111, 130, 130, 130, 130, 146, 146, 146, 146, 173, 173, 173, 173, 191, 191, 191, 191, 200, 200, 200, 200, 212, 212, 212, 212, 320, 320, 320, 320, 343, 343, 343, 343, 353, 353, 353, 353, 368, 368, 368, 368, 416, 416, 416, 416, 648, 648, 648, 648, 674, 674, 674, 674, 709, 709, 709, 709, 732, 732, 732, 732], "q = (1/2, 1/2, 0)": [37, 37, 37, 37, 60, 60, 60, 60, 74, 74, 74, 74, 87, 87, 87, 87, 94, 94, 94, 94, 116, 116, 116, 116, 143, 143, 143, 143, 161, 161, 161, 161, 173, 173, 173, 173, 193, 193, 193, 193, 205, 205, 205, 205, 222, 222, 222, 222, 303, 303, 303, 303, 325, 325, 325, 325, 358, 358, 358, 358, 385, 385, 385, 385, 420, 420, 420, 420, 645, 645, 645, 645, 692, 692, 692, 692, 702, 702, 702, 702, 719, 719, 719, 719], "q = (0, 1/2, 0)": [41, 41, 44, 44, 54, 54, 65, 65, 70, 70, 77, 77, 79, 79, 90, 90, 90, 90, 96, 96, 106, 106, 119, 119, 146, 146, 152, 152, 160, 160, 162, 162, 167, 167, 172, 172, 187, 187, 198, 198, 205, 205, 205, 205, 216, 216, 230, 230, 301, 301, 306, 306, 319, 319, 331, 331, 354, 354, 369, 369, 375, 375, 390, 390, 420, 420, 421, 421, 641, 641, 647, 647, 691, 691, 694, 694, 699, 699, 705, 705, 719, 719, 719, 719]}, "dispersion_cm-1": {"(ζ, 0, 0)": {"ζ = 0": [0, 0, 0, 15, 53, 57, 60, 60, 67, 71, 75, 77, 80, 82, 88, 89, 91, 92, 94, 98, 100, 113, 131, 136, 142, 144, 145, 146, 151, 155, 159, 160, 175, 180, 180, 180, 187, 190, 192, 193, 196, 199, 207, 218, 219, 222, 224, 225, 304, 304, 308, 308, 311, 318, 320, 338, 340, 343, 362, 365, 375, 385, 395, 403, 416, 420, 423, 425, 642, 648, 657, 661, 666, 672, 682, 685, 703, 706, 711, 716, 716, 717, 720, 722], "ζ = 1/4*": [15, 17, 24, 24, 45, 50, 53, 63, 66, 73, 78, 78, 78, 84, 86, 86, 92, 93, 94, 97, 100, 107, 136, 138, 142, 143, 146, 147, 151, 156, 156, 159, 176, 179, 181, 181, 186, 188, 194, 196, 198, 199, 206, 218, 219, 220, 224, 224, 304, 304, 308, 308, 312, 315, 324, 338, 339, 339, 362, 364, 378, 384, 396, 402, 417, 419, 423, 425, 643, 647, 658, 660, 667, 671, 682, 685, 703, 706, 712, 715, 716, 717, 721, 722], "ζ = 1/2": [28, 28, 33, 33, 44, 44, 48, 48, 71, 71, 79, 79, 82, 82, 87, 87, 92, 92, 96, 96, 102, 102, 140, 140, 142, 142, 148, 148, 149, 149, 157, 157, 178, 178, 183, 183, 184, 184, 196, 196, 202, 202, 209, 209, 222, 222, 222, 222, 304, 304, 308, 308, 313, 313, 331, 331, 339, 339, 363, 363, 382, 382, 399, 399, 418, 418, 424, 424, 645, 645, 659, 659, 669, 669, 684, 684, 704, 704, 714, 714, 716, 716, 721, 721]}, "(0, ζ, 0)": {"ζ = 0": [0, 0, 0, 15, 53, 57, 58, 60, 67, 71, 75, 77, 80, 82, 86, 88, 91, 92, 94, 95, 98, 113, 131, 134, 142, 144, 146, 151, 155, 159, 159, 160, 175, 175, 180, 180, 181, 189, 192, 193, 196, 199, 207, 218, 219, 221, 224, 225, 304, 304, 308, 308, 311, 318, 320, 337, 340, 357, 362, 370, 375, 385, 395, 403, 409, 420, 423, 425, 642, 646, 648, 661, 666, 672, 685, 695, 703, 706, 711, 716, 717, 717, 720, 722], "ζ = 1/4*": [24, 27, 28, 46, 52, 56, 56, 61, 72, 72, 75, 76, 82, 84, 85, 85, 89, 92, 94, 98, 98, 117, 123, 124, 145, 146, 147, 149, 157, 159, 161, 161, 173, 173, 174, 178, 188, 189, 195, 195, 198, 202, 204, 211, 214, 224, 227, 228, 301, 305, 306, 306, 319, 319, 319, 337, 343, 362, 363, 369, 373, 383, 388, 399, 413, 420, 422, 424, 642, 643, 647, 653, 676, 679, 691, 698, 700, 704, 707, 713, 717, 718, 720, 721], "ζ = 1/2": [41, 41, 44, 44, 54, 54, 65, 65, 70, 70, 77, 77, 79, 79, 90, 90, 90, 90, 96, 96, 106, 106, 119, 119, 146, 146, 152, 152, 160, 160, 162, 162, 167, 167, 172, 172, 187, 187, 198, 198, 205, 205, 205, 205, 216, 216, 230, 230, 301, 301, 306, 306, 319, 319, 331, 331, 354, 354, 369, 369, 375, 375, 390, 390, 420, 420, 421, 421, 641, 641, 647, 647, 691, 691, 694, 694, 699, 699, 705, 705, 719, 719, 719, 719]}, "(0, 0, ζ)": {"ζ = 0": [0, 0, 0, 15, 53, 57, 58, 60, 68, 71, 75, 77, 81, 82, 86, 88, 89, 91, 92, 94, 98, 113, 133, 134, 142, 144, 145, 146, 151, 155, 159, 159, 175, 180, 180, 181, 187, 187, 190, 193, 193, 199, 218, 219, 221, 224, 224, 225, 304, 304, 308, 308, 311, 318, 320, 337, 338, 340, 357, 370, 375, 382, 395, 403, 420, 423, 425, 426, 642, 646, 648, 657, 661, 666, 672, 695, 699, 703, 711, 712, 717, 720, 722, 757], "ζ = 1/4*": [18, 30, 38, 45, 50, 56, 56, 62, 63, 65, 66, 74, 75, 87, 87, 90, 91, 91, 92, 101, 103, 121, 124, 126, 136, 137, 138, 144, 146, 152, 154, 157, 172, 173, 175, 178, 190, 190, 191, 195, 199, 201, 207, 208, 210, 212, 222, 225, 299, 301, 307, 319, 326, 327, 335, 346, 346, 347, 351, 365, 370, 378, 398, 409, 410, 411, 414, 426, 642, 642, 655, 659, 662, 664, 669, 677, 699, 707, 709, 713, 723, 724, 732, 756], "ζ = 1/2": [26, 26, 40, 40, 40, 40, 51, 51, 70, 70, 73, 73, 81, 81, 85, 85, 97, 97, 108, 108, 110, 110, 119, 119, 134, 134, 137, 137, 145, 145, 146, 146, 172, 172, 173, 173, 187, 187, 189, 189, 199, 199, 202, 202, 209, 209, 225, 225, 295, 295, 315, 315, 342, 342, 351, 351, 358, 358, 366, 366, 373, 373, 379, 379, 400, 400, 422, 422, 640, 640, 662, 662, 663, 663, 664, 664, 703, 703, 712, 712, 725, 725, 748, 748]}}, "density_of_states": {"bin_width_cm-1": 40, "percent_of_modes": [3, 11, 12, 10, 12, 8, 0, 5, 8, 5, 5, 0, 0, 0, 0, 0, 8, 6, 4]}, "mean_frequency_cm-1": 290, "mean_frequency_by_element_cm-1": {"Ba": 96, "Ge": 287, "O": 388}, "debye_temperature_of_the_mean_frequency_K": 557, "widest_gap_cm-1": 214, "branch_groups": [{"branches": 48, "range_cm-1": [0, 230], "kinetic_energy_percent": {"Ba": 50, "O": 35, "Ge": 15}}, {"branches": 20, "range_cm-1": [295, 426], "kinetic_energy_percent": {"O": 88, "Ge": 11}}, {"branches": 16, "range_cm-1": [640, 757], "kinetic_energy_percent": {"O": 85, "Ge": 15}}], "zero_point_energy_meV_per_atom": 54.0, "vibrational_free_energy_meV_per_atom": {"50 K": 53, "100 K": 50, "200 K": 34, "298 K": 10, "600 K": -102, "1000 K": -308}, "vibrational_entropy_J_per_K_mol_atoms": {"50 K": 3.7, "100 K": 9.8, "200 K": 19.8, "298 K": 27.4, "600 K": 42.9, "1000 K": 55.2}, "isochoric_heat_capacity_J_per_K_mol_atoms": {"50 K": 6.0, "100 K": 11.6, "200 K": 17.5, "298 K": 20.4, "600 K": 23.5, "1000 K": 24.4}, "isochoric_specific_heat_at_298_K_J_per_g_K": 0.347, "mean_on_site_force_constant_N_per_m": {"Ba": 98, "Ge": 558, "O": 183}, "rms_displacement_along_one_axis_at_298_K_Å": {"Ba": 0.115, "Ge": 0.087, "O": 0.116}, "rms_displacement_along_one_axis_at_0_K_Å": {"Ba": 0.041, "Ge": 0.038, "O": 0.064}, "rms_displacement_by_axis_at_298_K_Å": {"Ba": {"a": 0.129, "b": 0.105, "c": 0.11}, "Ge": {"a": 0.095, "b": 0.09, "c": 0.077}, "O": {"a": 0.124, "b": 0.114, "c": 0.11}}}, "ground_state": {"method": "r²SCAN", "program": "dft", "energy_above_hull_meV_per_atom": 72, "magnetic_order": "none"}, "notes_on_the_results": {"notes": ["The zone's boundary is listed only where a wave doubles the cell. The softest mode there has 77% of its kinetic energy on Ba and 14% on O.", "The remaining notes are on the crystal's structure and ground state.", "The crystal lies 72 meV per atom above another structure of this formula, one from the Materials Project in space group P2_1/c."]}, "run_times": {"this_property": ["r²SCAN single point (28 atoms, 32 k-points): 45 s on 4 vCPUs (AMD EPYC).", "r²SCAN single point, 114 runs: from 12 s (28 atoms, 32 k-points) to 34 s (56 atoms, 16 k-points) on 16 vCPUs (AMD EPYC), summing to 45 min.", "r²SCAN DFPT permittivity and Born charges with their ground state (28 atoms, 16 k-points, further k-points of its own for the field's response): 31 s on 16 vCPUs (AMD EPYC).", "phonopy, phonon spectrum and thermal properties from given force constants (28 atoms): 12 s on 4 vCPUs (Intel Xeon).", "phonopy, phonon density of states from given force constants (28 atoms): 2 s on 4 vCPUs (Intel Xeon).", "phonopy, phonon dispersion from given force constants (28 atoms): 2 s on 4 vCPUs (Intel Xeon).", "Together these used 12 vCPU-hours."]}}